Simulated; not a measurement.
{"formula": "BaSr2CaAu", "space_group": "P4/mmm", "property": "Mössbauer parameters", "of": {"nucleus": "197Au"}, "method": {"name": "r²SCAN", "program": "dft", "known_error": "Those of linear gold(I) were 11 to 38% too small, and those of square-planar gold(III) up to 1.9 mm/s off, most of all where the measured one is near zero."}, "notes": ["Spin–orbit coupling is left out, which can move the gradients at and beside Au. In our tests it moved some heavy elements' by next to nothing, and Bi's in Bi₂Se₃ by over half.", "The line was fitted to shifts from −1.47 to +2.45 mm/s, so one outside that range may be further off."], "values": {"sites": {"Au": {"isomer_shift_mm_per_s": null, "quadrupole_splitting_mm_per_s": -0.04}}}, "structure": {"cell": {"a": 6.238, "c": 5.922}, "sites": [["Ba", "1a", 0, 0, 0], ["Sr", "2e", 0, 0.5, 0.5], ["Ca", "1c", 0.5, 0.5, 0], ["Au", "1d", 0.5, 0.5, 0.5]], "relaxed_in": "r²SCAN", "starting_structure": "a calculated one from the Alexandria database"}, "ground_state": {"method": "r²SCAN", "program": "dft", "energy_above_hull_meV_per_atom": null, "magnetic_order": null}, "notes_on_the_results": {"notes": ["The parameters are for atoms at rest. Velocities are for the γ ray of 77.3 keV. The splitting has the sign of eQVzz, for the ground level's tabulated quadrupole moment Q of +547 mb (Stone, IAEA, INDC(NDS)-0833, 2021).", "At Au the isomer shift comes out as +8.35 mm/s.", "At Au, a coarser mesh of k-points changes the quadrupole splitting by 0.02 mm/s.", "So its gradient, in 10²¹ V/m², isn't given as a value: Vzz = −0.42 along c (towards a neighbouring Ca) and η = 0.", "By Löwdin's projections in the DFT code, Au's d orbitals hold 9.68 electrons, and dxy + dx²−y² − (dxz + dyz)/2 − dz² is 0.00, with z along the axis of Vzz. These counts move charge from anions to cations, so they compare only between sites with like neighbours, and to about 0.03 electron. A positive imbalance makes Vzz more positive, but uneven p orbitals, which aren't counted, often outweigh it.", "The isomer shift is against a source in Pt, from the density at the nucleus by a straight line that is fitted to the measured shifts of 12 sites. It misses those by nearly a fifth of their range, so the shift isn't given as a value.", "The remaining notes are on the crystal's structure and ground state.", "We don't give the energy above the hull, which is in doubt."]}, "run_times": {"this_property": ["r²SCAN single point with electric field gradients (5 atoms, 1,694 k-points): 54 s on 4 vCPUs (Intel Xeon).", "r²SCAN single point with electric field gradients on a coarser k-mesh as a check (5 atoms, 800 k-points): 36 s on 4 vCPUs (Intel Xeon).", "r²SCAN single point (5 atoms, 384 k-points): 15 s on 4 vCPUs (AMD EPYC).", "Together these used 7.0 vCPU-minutes."]}}